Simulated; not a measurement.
{"formula": "C2H5N3OS", "space_group": "P2_1/c", "property": "electric field gradients and quadrupole couplings", "method": {"name": "r²SCAN+rVV10", "program": "dft", "known_error": "In our tests on 74 crystals, 83 quadrupole couplings of various elements lay typically 10% from the measured ones, and within 25% four times in five, though small ones can be far off."}, "notes": ["The gradients are for atoms at rest. Vzz is the tensor's principal value of largest size. A coupling is the size of eQVzz/h, for the isotope's tabulated quadrupole moment Q (Stone, IAEA, INDC(NDS)-0833, 2021). A site's number counts its element's sites in the structure's order.", "Our tests had no ²H, and no ¹⁴N in a molecule. Where water or a CH₃, NH₃ or NH₄ group turns, a measured coupling is an average, and can be far smaller.", "The remaining notes are on the crystal's structure and ground state.", "In a crystal of molecules, the gap in r²SCAN+rVV10 was typically 35 to 45% narrower than by G₀W₀ in our tests."], "structure": {"cell": {"a": 7.206, "b": 7.277, "c": 9.36, "beta": 98.34}, "sites": [["C", "4e", 0.0152, 0.2037, 0.3996], ["C", "4e", 0.4185, 0.7402, 0.7487], ["H", "4e", 0.115, 0.0129, 0.7126], ["H", "4e", 0.1311, 0.514, 0.8113], ["H", "4e", 0.1474, 0.5901, 0.5296], ["H", "4e", 0.382, 0.6317, 0.0502], ["H", "4e", 0.4426, 0.1956, 0.2297], ["O", "4e", 0.3614, 0.6281, 0.8304], ["N", "4e", 0.0084, 0.0483, 0.3258], ["N", "4e", 0.1467, 0.7202, 0.5734], ["N", "4e", 0.3182, 0.7012, 0.1242], ["S", "4e", 0.2225, 0.1916, 0.9617]], "relaxed_in": "r²SCAN+rVV10", "starting_structure": "a measured one from the Crystallography Open Database"}, "values": {"sites": {"C1": {"Vzz_1e21_V_per_m2": 2.96, "asymmetry": 0.49}, "C2": {"Vzz_1e21_V_per_m2": 4.26, "asymmetry": 0.65}, "H1": {"Vzz_1e21_V_per_m2": 3.51, "asymmetry": 0.17, "isotope": "2H", "quadrupole_coupling_size_MHz": 0.243, "highest_NQR_line_MHz": 0.192}, "H2": {"Vzz_1e21_V_per_m2": 3.03, "asymmetry": 0.19, "isotope": "2H", "quadrupole_coupling_size_MHz": 0.209, "highest_NQR_line_MHz": 0.167}, "H3": {"Vzz_1e21_V_per_m2": 2.76, "asymmetry": 0.27, "isotope": "2H", "quadrupole_coupling_size_MHz": 0.19, "highest_NQR_line_MHz": 0.156}, "H4": {"Vzz_1e21_V_per_m2": 3.2, "asymmetry": 0.21, "isotope": "2H", "quadrupole_coupling_size_MHz": 0.221, "highest_NQR_line_MHz": 0.177}, "H5": {"Vzz_1e21_V_per_m2": 2.52, "asymmetry": 0.05, "isotope": "2H", "quadrupole_coupling_size_MHz": 0.174, "highest_NQR_line_MHz": 0.133}, "O": {"Vzz_1e21_V_per_m2": -14.2, "asymmetry": 0.27, "isotope": "17O", "quadrupole_coupling_size_MHz": 8.8, "highest_NQR_line_MHz": 2.6}, "N1": {"Vzz_1e21_V_per_m2": -6.67, "asymmetry": 0.44, "Vzz_axis": "at 89° to the line to its nearest atom, an H", "isotope": "14N", "quadrupole_coupling_size_MHz": 3.29, "highest_NQR_line_MHz": 2.83}, "N2": {"Vzz_1e21_V_per_m2": -11.7, "asymmetry": 0.71, "Vzz_axis": "at 85° to the line to its nearest atom, an H", "isotope": "14N", "quadrupole_coupling_size_MHz": 5.77, "highest_NQR_line_MHz": 5.34}, "N3": {"Vzz_1e21_V_per_m2": -10.0, "asymmetry": 0.8, "Vzz_axis": "at 83° to the line to its nearest atom, an H", "isotope": "14N", "quadrupole_coupling_size_MHz": 4.96, "highest_NQR_line_MHz": 4.71}, "S": {"Vzz_1e21_V_per_m2": 22.3, "asymmetry": 0.42, "isotope": "33S", "quadrupole_coupling_size_MHz": 37.5, "highest_NQR_line_MHz": 19.3}}}, "ground_state": {"method": "r²SCAN+rVV10", "program": "dft", "energy_above_hull_meV_per_atom": 169, "magnetic_order": "none"}, "notes_on_the_results": {"notes": ["By Löwdin's projections, N1's p orbital along the axis of Vzz holds 1.62 electrons, and the two across it 1.29 each on average; N2's p orbital along the axis of Vzz holds 1.67 electrons, and the two across it 1.16 each on average; N3's p orbital along the axis of Vzz holds 1.63 electrons, and the two across it 1.17 each on average. These counts move charge from anions to cations, so they compare only between sites with like neighbours, and to about 0.03 electron. In our tests such counts followed large changes of a gradient, but not always those of about 10%."]}, "run_times": {"this_property": ["r²SCAN+rVV10 single point with electric field gradients (48 atoms, 80 k-points): 30 s on 16 vCPUs (Intel Xeon).", "r²SCAN+rVV10 single point (48 atoms, 80 k-points): 30 s on 16 vCPUs (Intel Xeon).", "Together these used 16 vCPU-minutes."]}}